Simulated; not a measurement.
{"formula": "RhCu14Zn", "space_group": "Amm2", "property": "orbital make-up of the electronic states", "method": {"name": "r²SCAN, with Löwdin's projections of the states", "program": "our DFT code", "known_error": "In our tests on 61 crystals, our DFT code and VASP agreed within 0.05 eV on a centre and 1 point on a share nine times in ten, but another choice of orbitals often changes a share by 10 to 60% of itself, and typically moves a centre by 0.1 eV, or by 0.3 for an early metal's d and 0.7 for a metal's p."}, "notes": ["Our DFT code projects the states on free atoms' orbitals, made orthogonal by Löwdin's method, and our own script averages over energy, so counts and shares are approximate.", "A shell's centre is the mean energy of the middle 80% of its filled states, over all its element's atoms, and its marks are the means around their 10% and 90% points. Its count includes its share of the bonds, so a formally empty shell has one too.", "In our tests against measurement (in arXiv:1505.05245 and arXiv:2007.11150), r²SCAN put the d states of Zn and Cd 1.6 to 3.2 eV too high.", "Energies are from the Fermi level, and states are counted down to −12 eV, or −17 for Zn 3d. A shell may have gaps between its marks, so its centre is a mean and needn't be a level. Weight in a distant band can pull a mark far out, and the centre too.", "Densities of states are of both spins, and are converged to about 5%, except beside narrow peaks and in dips. Those at the Fermi level are averaged over about 0.1 eV, so beside a steep edge they take in its tail."], "caution": "Some of these results are doubtful; see the notes after them.", "structure": {"cell": {"a": 8.337, "b": 5.072, "c": 8.888}, "sites": [["Rh", "2a", 0, 0, 0], ["Cu", "2b", 0.5, 0, 0.1719], ["Cu", "2b", 0.5, 0, 0.6705], ["Cu", "4c", 0.2497, 0, 0.335], ["Cu", "4c", 0.2538, 0, 0.8345], ["Cu", "4d", 0, 0.2492, 0.7498], ["Cu", "4e", 0.5, 0.2485, 0.4202], ["Cu", "8f", 0.255, 0.2498, 0.5864], ["Zn", "2a", 0, 0, 0.501]], "relaxed_in": "r²SCAN", "starting_structure": "a calculated one from the Alexandria database"}, "values": {"filled_shells": {"Rh 4d": {"electrons_per_atom": 8.7, "centre_eV": -2.36, "lower_mark_eV": -5.0, "upper_mark_eV": -0.7}, "Cu 3d": {"electrons_per_atom": 9.8, "centre_eV": -2.93, "lower_mark_eV": -4.5, "upper_mark_eV": -1.7}, "Zn 3d": {"electrons_per_atom": 10.0, "centre_eV": -7.5, "lower_mark_eV": -7.6, "upper_mark_eV": -6.7}}, "states_at_the_fermi_level_per_eV_per_atom": 0.36, "mean_states_per_eV_per_atom_in_ranges_from_the_fermi_level": {"−1.5 to 0 eV": 0.62, "−0.3 to 0 eV": 0.36, "0 to 0.3 eV": 0.29, "0 to 1.5 eV": 0.26}, "shares_at_the_fermi_level_percent": {"Cu 3d": 31, "Rh 4d": 12, "the rest": 57}, "states_at_the_fermi_level_per_eV_per_atom_of_its_element": {"Rh 4d": 0.69, "Cu 3d": 0.13, "Zn 3d": 0.012}}, "ground_state": {"method": "r²SCAN", "program": "our DFT code", "energy_above_hull_meV_per_atom": 28, "magnetic_order": "none"}, "notes_on_the_results": {"notes": ["Within 1.5 eV of the Fermi level the density of states, per eV and atom and averaged over about 0.1 eV, is highest (1.23) at the lower end of that range. Within 1.5 eV of the Fermi level it is lowest (0.23) at +1.45 eV.", "The rest of the states lies in shells that aren't named, such as most elements' outer s, or in no orbital, as between the atoms. At the Fermi level it is so large that the named shells are a poor description. Most metals' empty p shells aren't projected on, so their neighbours' counts and shares take in part of that weight."]}, "run_times": {"this_property": ["Our DFT code, r²SCAN single point with density of states (16 atoms, 320 k-points, 1,800-point k-mesh for the density of states): 5.2 min on 16 vCPUs (Intel Xeon)."]}}